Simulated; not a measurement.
{"formula": "FrNa2Be6(BO3)5", "space_group": "C2", "property": "band gap", "method": {"name": "HSE06, without phonons or spin–orbit coupling, but for the values that name the coupling", "program": "dft"}, "notes": ["The change that spin–orbit coupling makes to the gap is from HSE06 made self-consistent with it.", "The remaining notes are on the crystal's structure and ground state.", "Nearly all the compounds of Fr from which the hull is built are copies of like elements' compounds, so a missing competing phase is likelier than usual."], "structure": {"cell": {"a": 13.902, "b": 4.421, "c": 10.849, "beta": 103.19}, "sites": [["Fr", "2a", 0, 0.016, 0], ["Na", "4c", 0.1859, 0.5366, 0.5412], ["Be", "4c", 0.0123, 0.5435, 0.6346], ["Be", "4c", 0.1424, 0.0436, 0.7013], ["Be", "4c", 0.2428, 0.5397, 0.0779], ["B", "2b", 0, 0.0497, 0.5], ["B", "4c", 0.1621, 0.5424, 0.8356], ["B", "4c", 0.1666, 0.5271, 0.2766], ["O", "2b", 0, 0.7407, 0.5], ["O", "4c", 0.0537, 0.2073, 0.6011], ["O", "4c", 0.0888, 0.5229, 0.3328], ["O", "4c", 0.1095, 0.6972, 0.7314], ["O", "4c", 0.1562, 0.5224, 0.1488], ["O", "4c", 0.1642, 0.2333, 0.8339], ["O", "4c", 0.2116, 0.6985, 0.9395], ["O", "4c", 0.2384, 0.0355, 0.6412]], "relaxed_in": "r²SCAN", "starting_structure": "a guess, made by putting other elements into another crystal's structure, with its cell estimated from like compounds, by learned potentials and a fit to DFT's volumes"}, "values": {"band_gap_eV": 6.1, "gap_type": "direct", "valence_top_at": "Γ", "conduction_bottom_at": "Γ", "least_direct_gap_eV": 6.1, "band_gap_with_spin_orbit_eV": 6.09, "least_direct_gap_with_spin_orbit_eV": 6.09}, "ground_state": {"method": "r²SCAN", "program": "dft", "energy_above_hull_meV_per_atom": 5, "band_gap_eV": 4.93, "band_gap_with_spin_orbit_eV": 4.93, "magnetic_order": "none"}, "notes_on_the_results": {"on_the_method": {"known_error": "In our tests on 19 crystals other than halides to which it gave over 6 eV, HSE06 missed the measured gap, mostly an edge of absorption, by 0.65 eV on average, and was usually too narrow."}}, "run_times": {"this_property": ["HSE06 single point with band energies (29 atoms, 25 k-points, bands at 6 k-points): 27 s on 32 vCPUs (Intel Xeon).", "HSE06 single point (29 atoms, 16 k-points): 26 s on 16 vCPUs (Intel Xeon).", "HSE06+SOC single point (29 atoms, 16 k-points): 5.4 min on 32 vCPUs (Intel Xeon).", "Together these used 3.2 vCPU-hours."]}}